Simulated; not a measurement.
{"material": "amorphous SiO₂/largely crystalline HfO₂ with an oxide layer of 75% Ta and 25% Gd", "family": "dipole layers between amorphous silica and largely crystalline hafnia", "design": {"dopant": "Gd", "codopant": "Ta", "share": 75}, "added_cations_1e14_per_cm2": {"Gd": 1.81, "Ta": 5.44}, "method": "Learned potentials made this structure. NEP89 quenched the two films, and PET-MAD relaxed them, and then, with every mass set to 25 u, melted the middle of the stack at 5000 K, held it at 3200 K for 4.5 ps, cooled it to 1400 K in 9 ps and then to 100 K, and relaxed it. r²SCAN in VASP at 420 eV (PAW, Γ point, dipole correction) then relaxed it for up to 12 steps, towards 0.12 eV/Å. Atoms tagged 0 stayed where the potentials put them, and those tagged 2 moved as one body. A threshold shift is the vacuum step of a blank, which is the same stack with a layer of HfO₂, less this stack's. The learned potential is poor for open 4f shells, so it melted Y in place of Gd, and only the DFT relaxation tells the two apart. There Gd is trivalent, with its 4f electrons held in the core, so their levels are left out of the gap. Our DFT code has no PAW file of Eu, Gd or Yb with 4f in the core, so VASP calculated these cells. The undoped ones are our DFT code's.", "check_against_measurements": "This method missed its check: for six elements, differences between mean shifts were 0.32 V off, where 0.25 was allowed and predicting no change gives 0.44. That supports a large change's direction, and not its size. The other quantities are unchecked. Measured with Gd alone, in other stacks: about −0.35 V from a cap of unknown dose, though +0.11 V without the gate's silicon overlayer (Caraveo-Frescas et al., Applied Physics Letters, 2012).", "limits": "There is no silicon channel, gate metal or fixed charge, and the layer was put at the interface by hand. The potentials have no explicit long-range electrostatics. PET-MAD's energies favour large dipoles more than r²SCAN's do, so it probably exaggerates differences between layers. The slab's free faces can set its gap. The melt's height is fixed by an assumed volume for each oxide, which the added thickness mostly repeats.", "note": "This is one small glass. Its step scatters from glass to glass by 0.6 to 1.2 V, depending on the layer, so only the mean of many is a prediction. A state's shares are of its weight inside VASP's PAW spheres, and another division would give other shares.", "zero_of_the_shifts": "The blank only adds HfO₂ to HfO₂, which should shift nothing, yet its vacuum step lies 0.26 ± 0.05 V from that of the stack with no layer, for an unknown cause. So the zero of these shifts is unsure by about that much, and those from the blank were mostly more negative than the measured ones. This layer's mean shift is negative from the blank and positive from the stack with no layer, so the calculation doesn't show which way it moves a threshold.", "threshold_shift_of_all_cells_V": {"mean": -0.2, "standard_error": 0.069, "cells": 125, "mean_from_the_stack_with_no_layer": 0.067}, "r2SCAN": {"vacuum_step_hafnia_less_silica_eV": -0.744, "slab_gap_eV": 3.585, "highest_filled_state_shares": {"O": 0.92, "Si": 0.0, "Hf": 0.08, "Gd": 0.0, "Ta": 0.0}, "lowest_empty_state_shares": {"O": 0.16, "Si": 0.0, "Hf": 0.07, "Gd": 0.01, "Ta": 0.75}, "threshold_shift_V": -0.936, "largest_force_left_eV_per_angstrom": 0.539, "dopants": {"Gd": {"effective_coordination_number": 4.96, "oxygen_bond_angstrom": 2.283, "share_of_its_oxygens_on_Si": 0.36, "share_of_its_oxygens_on_Hf": 0.55}, "Ta": {"effective_coordination_number": 4.73, "oxygen_bond_angstrom": 1.923, "share_of_its_oxygens_on_Si": 0.38, "share_of_its_oxygens_on_Hf": 0.54}}, "Si_O_Si_bridges": 41, "oxygens_on_one_Si": 14, "O_O_bonds": 0}, "structure_from_the_learned_potentials": {"cell_angstrom": [10.5, 10.5, 30.0], "elements": "O O Si O O Si O Si Si O O O Si O O O O O O O O O O Si O O O O O Si Si O Si Si O O O O Si O O O O Si Si O Si Si Si O O Si Si O Si O O O Si O O O Si O Si O O Si O O O Si O O Hf O O O Hf O Hf O O O O O O Hf O O Hf O O O O O Hf O Hf O Hf O Hf O Hf Hf O Hf Hf Hf O Hf O O Hf O O Hf O Hf O Hf O O O O O O O O Hf Hf O Hf O O O O Hf O Hf O O O O O O O O O Gd O O Gd O O Ta Ta O O Ta O Ta O O Ta Ta O O O", "tags": "10111001000001111011110001100110010111100010001010000010110100100001101012122121121112211211112112221122221222212121212211221221111211122221121211111111111111111111111111", "positions_angstrom": [[6.501, 6.741, 10.956], [4.267, 9.809, 8.949], [9.76, 1.905, 12.77], [6.986, 5.971, 15.988], [9.258, 0.946, 13.98], [1.011, 0.326, 6.902], [6.202, 9.382, 7.028], [5.89, 0.716, 14.875], [4.406, 6.244, 7.37], [1.91, 1.123, 5.8], [3.037, 5.492, 7.761], [6.726, 3.792, 5.341], [10.164, 8.204, 6.789], [1.086, 6.335, 10.083], [6.804, 1.641, 15.886], [0.449, 1.225, 11.881], [9.817, 4.231, 10.564], [7.624, 4.59, 7.759], [2.306, 8.781, 10.496], [6.009, 9.941, 15.948], [8.498, 2.453, 11.87], [2.604, 0.877, 10.441], [8.337, 10.475, 8.019], [10.288, 6.881, 9.33], [7.386, 8.302, 9.068], [1.794, 3.946, 9.512], [7.653, 8.891, 11.806], [5.408, 3.419, 7.622], [9.9, 5.67, 8.324], [1.869, 8.63, 12.167], [6.33, 9.166, 12.773], [10.489, 1.35, 7.607], [3.357, 1.663, 6.327], [0.875, 4.773, 10.592], [8.288, 2.269, 6.687], [1.396, 4.976, 12.103], [2.811, 7.268, 12.489], [2.308, 10.083, 12.72], [7.68, 7.768, 10.612], [9.252, 4.658, 5.837], [2.946, 2.609, 7.608], [0.332, 9.541, 6.176], [5.05, 9.097, 11.78], [2.288, 4.052, 7.936], [7.985, 3.82, 6.369], [8.599, 2.178, 9.323], [8.452, 3.29, 10.471], [4.647, 9.438, 7.408], [2.723, 10.082, 9.52], [0.233, 6.815, 6.154], [1.908, 10.267, 8.126], [6.268, 4.406, 8.612], [8.918, 1.454, 7.925], [4.84, 5.424, 6.005], [2.336, 5.783, 13.177], [10.433, 8.205, 8.403], [0.622, 1.58, 15.68], [6.936, 3.953, 10.069], [7.622, 9.087, 7.682], [9.169, 7.136, 10.465], [4.16, 0.255, 6.555], [5.475, 5.844, 8.579], [9.996, 0.505, 15.383], [4.175, 7.852, 7.161], [10.364, 5.351, 6.792], [8.543, 8.26, 6.629], [1.026, 4.237, 6.935], [2.08, 1.041, 11.992], [6.048, 8.053, 13.953], [4.233, 2.712, 5.411], [4.418, 1.284, 14.644], [5.255, 3.833, 6.026], [5.748, 0.777, 20.991], [6.693, 0.788, 24.599], [6.608, 2.528, 20.391], [6.696, 4.288, 24.609], [1.442, 0.786, 24.6], [8.008, 10.381, 19.236], [2.738, 9.529, 24.23], [2.776, 3.473, 15.496], [6.856, 6.201, 20.523], [9.464, 2.536, 22.84], [0.21, 9.583, 18.9], [0.26, 4.247, 16.387], [0.203, 0.6, 21.012], [9.135, 7.788, 24.652], [6.742, 6.035, 22.647], [4.073, 4.544, 18.782], [4.453, 2.686, 19.732], [6.738, 9.538, 22.642], [1.433, 5.975, 20.529], [8.573, 2.529, 20.019], [3.674, 4.917, 13.226], [0.323, 7.733, 20.987], [6.742, 2.545, 22.645], [3.165, 1.16, 17.637], [9.607, 4.116, 18.963], [1.49, 6.032, 22.647], [2.74, 2.532, 24.233], [6.694, 7.789, 24.6], [4.375, 7.696, 18.704], [8.426, 5.694, 19.457], [7.99, 9.535, 24.226], [4.21, 9.531, 22.84], [0.076, 0.786, 23.126], [7.991, 2.534, 24.23], [8.198, 3.73, 17.648], [7.99, 6.035, 24.232], [2.739, 6.03, 24.235], [0.075, 7.785, 23.126], [3.884, 7.782, 24.657], [1.47, 9.408, 20.515], [3.888, 4.281, 24.659], [5.534, 6.11, 19.0], [5.324, 7.783, 23.129], [7.99, 7.979, 20.396], [4.213, 6.033, 22.846], [9.799, 0.881, 19.338], [1.442, 7.782, 24.602], [0.079, 4.286, 23.13], [0.423, 5.944, 18.638], [6.662, 9.428, 20.544], [9.135, 0.783, 24.651], [9.462, 9.536, 22.834], [8.996, 0.472, 16.744], [3.883, 0.777, 24.653], [1.493, 2.542, 22.646], [2.653, 7.958, 19.762], [0.152, 4.468, 20.867], [2.25, 4.1, 18.042], [1.527, 5.801, 16.86], [5.329, 4.285, 23.134], [8.424, 8.34, 14.895], [1.767, 2.468, 16.981], [0.271, 2.351, 18.439], [4.215, 2.535, 22.846], [1.488, 9.533, 22.643], [9.138, 4.283, 24.653], [5.324, 0.783, 23.127], [7.604, 8.627, 17.377], [6.781, 3.9, 16.228], [1.446, 4.285, 24.608], [6.06, 4.335, 20.934], [9.463, 6.035, 22.843], [3.198, 5.247, 20.44], [8.353, 3.686, 14.853], [9.517, 6.077, 13.953], [5.172, 3.846, 17.318], [6.491, 0.128, 13.488], [5.293, 9.626, 18.89], [4.523, 7.349, 10.912], [3.21, 6.341, 17.718], [0.049, 3.197, 13.377], [9.398, 7.729, 18.657], [5.45, 7.829, 20.918], [1.61, 6.034, 14.617], [3.92, 3.124, 14.102], [10.134, 7.835, 14.635], [2.887, 2.239, 12.66], [0.068, 7.218, 16.43], [4.269, 0.91, 19.1], [3.037, 0.193, 20.255], [9.941, 4.414, 14.65], [5.022, 7.818, 16.793], [0.463, 8.205, 12.809], [7.196, 0.146, 17.347], [6.593, 7.757, 15.8], [0.227, 9.595, 15.176], [5.629, 3.641, 14.479], [6.235, 1.447, 18.447]]}, "structure_after_r2SCAN": {"cell_angstrom": [10.5, 10.5, 30.0], "elements": "O O Si O O Si O Si Si O O O Si O O O O O O O O O O Si O O O O O Si Si O Si Si O O O O Si O O O O Si Si O Si Si Si O O Si Si O Si O O O Si O O O Si O Si O O Si O O O Si O O Hf O O O Hf O Hf O O O O O O Hf O O Hf O O O O O Hf O Hf O Hf O Hf O Hf Hf O Hf Hf Hf O Hf O O Hf O O Hf O Hf O Hf O O O O O O O O Hf Hf O Hf O O O O Hf O Hf O O O O O O O O O Gd O O Gd O O Ta Ta O O Ta O Ta O O Ta Ta O O O", "tags": "10111001000001111011110001100110010111100010001010000010110100100001101012122121121112211211112112221122221222212121212211221221111211122221121211111111111111111111111111", "positions_angstrom": [[6.78, 6.582, 11.014], [4.267, 9.809, 8.949], [9.788, 1.955, 12.676], [6.993, 6.147, 15.787], [9.292, 0.978, 13.87], [1.011, 0.326, 6.902], [6.202, 9.382, 7.028], [5.922, 0.858, 14.605], [4.406, 6.244, 7.37], [1.91, 1.123, 5.8], [3.037, 5.492, 7.761], [6.726, 3.792, 5.341], [10.164, 8.204, 6.789], [1.107, 6.313, 10.028], [6.892, 1.79, 15.553], [0.486, 1.327, 11.758], [9.793, 4.247, 10.542], [7.624, 4.59, 7.759], [2.101, 8.938, 10.454], [5.964, 10.113, 15.689], [8.482, 2.473, 11.842], [2.695, 0.974, 10.337], [8.337, 10.475, 8.019], [10.288, 6.881, 9.33], [7.386, 8.302, 9.068], [1.793, 3.92, 9.512], [7.658, 8.967, 11.695], [5.408, 3.419, 7.622], [9.9, 5.67, 8.324], [1.83, 8.832, 12.078], [6.274, 9.231, 12.545], [10.489, 1.35, 7.607], [3.357, 1.663, 6.327], [0.856, 4.77, 10.546], [8.288, 2.269, 6.687], [1.366, 5.022, 12.064], [2.665, 7.443, 12.483], [2.376, 10.258, 12.653], [7.748, 7.776, 10.58], [9.252, 4.658, 5.837], [2.946, 2.609, 7.608], [0.332, 9.541, 6.176], [5.04, 8.967, 11.554], [2.288, 4.052, 7.936], [7.985, 3.82, 6.369], [8.599, 2.178, 9.323], [8.429, 3.303, 10.448], [4.647, 9.438, 7.408], [2.747, 10.107, 9.495], [0.233, 6.815, 6.154], [1.908, 10.267, 8.126], [6.268, 4.406, 8.612], [8.918, 1.454, 7.925], [4.84, 5.424, 6.005], [2.297, 5.925, 13.042], [10.433, 8.205, 8.403], [0.744, 1.659, 15.457], [6.9, 3.927, 10.063], [7.622, 9.087, 7.682], [9.253, 7.199, 10.496], [4.16, 0.255, 6.555], [5.475, 5.844, 8.579], [10.066, 0.62, 15.27], [4.175, 7.852, 7.161], [10.364, 5.351, 6.792], [8.543, 8.26, 6.629], [1.026, 4.237, 6.935], [2.126, 1.174, 11.85], [5.932, 8.062, 13.695], [4.233, 2.712, 5.411], [4.468, 1.487, 14.401], [5.255, 3.833, 6.026], [5.722, 0.967, 20.658], [6.685, 0.989, 24.256], [6.618, 2.724, 20.102], [6.688, 4.488, 24.266], [1.434, 0.987, 24.257], [8.008, 10.556, 18.966], [2.73, 9.729, 23.888], [2.812, 3.638, 15.221], [6.833, 6.387, 20.205], [9.456, 2.737, 22.497], [0.239, 9.796, 18.572], [0.295, 4.351, 16.161], [0.152, 0.779, 20.677], [9.127, 7.989, 24.309], [6.734, 6.235, 22.305], [4.122, 4.738, 18.502], [4.494, 2.89, 19.417], [6.73, 9.739, 22.299], [1.454, 6.189, 20.228], [8.568, 2.709, 19.69], [3.749, 5.2, 12.905], [0.278, 7.935, 20.641], [6.734, 2.745, 22.303], [3.196, 1.384, 17.328], [9.621, 4.297, 18.696], [1.482, 6.233, 22.305], [2.732, 2.733, 23.891], [6.686, 7.99, 24.258], [4.323, 7.885, 18.483], [8.403, 5.836, 19.18], [7.982, 9.735, 23.883], [4.202, 9.731, 22.497], [0.068, 0.987, 22.783], [7.983, 2.735, 23.887], [8.231, 3.903, 17.347], [7.982, 6.236, 23.89], [2.731, 6.23, 23.892], [0.067, 7.986, 22.784], [3.876, 7.983, 24.315], [1.436, 9.618, 20.204], [3.88, 4.481, 24.317], [5.526, 6.322, 18.692], [5.316, 7.983, 22.787], [7.934, 8.146, 20.106], [4.205, 6.233, 22.504], [9.791, 1.068, 18.986], [1.434, 7.982, 24.26], [0.071, 4.486, 22.787], [0.419, 6.109, 18.377], [6.642, 9.619, 20.23], [9.127, 0.983, 24.308], [9.454, 9.737, 22.492], [9.052, 0.712, 16.617], [3.875, 0.978, 24.31], [1.485, 2.743, 22.304], [2.616, 8.131, 19.542], [0.158, 4.674, 20.558], [2.314, 4.311, 17.74], [1.516, 5.958, 16.637], [5.321, 4.485, 22.791], [8.278, 8.594, 14.583], [1.789, 2.667, 16.735], [0.32, 2.548, 18.178], [4.207, 2.735, 22.504], [1.48, 9.734, 22.301], [9.13, 4.484, 24.311], [5.316, 0.983, 22.785], [7.584, 8.817, 17.1], [6.835, 4.081, 15.966], [1.438, 4.486, 24.265], [6.042, 4.528, 20.591], [9.455, 6.236, 22.501], [3.218, 5.457, 20.126], [8.383, 3.969, 14.584], [9.59, 6.275, 13.625], [5.208, 4.05, 17.019], [6.41, 0.207, 13.21], [5.282, 9.807, 18.587], [4.815, 6.85, 11.537], [3.164, 6.581, 17.472], [0.068, 3.25, 13.275], [9.406, 7.904, 18.431], [5.421, 8.03, 20.593], [1.649, 6.02, 14.502], [3.974, 3.275, 13.868], [9.991, 8.034, 14.402], [2.901, 2.448, 12.437], [-0.073, 7.238, 16.128], [4.279, 1.104, 18.806], [2.999, 0.373, 19.912], [10.016, 4.621, 14.409], [4.968, 7.995, 16.555], [0.378, 8.528, 12.697], [7.2, 0.326, 17.071], [6.53, 7.914, 15.581], [0.207, 9.66, 15.197], [5.678, 3.884, 14.181], [6.253, 1.628, 18.139]]}, "run_times": ["melt and quench of 2 cells with the learned potential PET-MAD, 64 runs (170 atoms): 2,797 to 6,468 s each on 4 vCPUs (AMD EPYC, Intel Xeon).", "r²SCAN relaxation in VASP, 127 runs (170 atoms): 1,144 to 11,300 s each on 16 vCPUs (AMD EPYC, Intel Xeon).", "HSE06 single point in VASP, 4 runs (170 atoms): 1,618 to 2,633 s each on 16 vCPUs (AMD EPYC)."]}